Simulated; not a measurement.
{"material": "I4₁md NbAs(001) on Fm-3m Ni(100)", "family": "joints between two conductors", "design": {"substrate": "Ni", "film": "NbAs", "fit": 1}, "method": "One abrupt interface between two stoichiometric slabs in vacuum, at 0 K, with the film strained to the substrate. Indices are on the axes of each space group's standard setting. Each crystal was relaxed beforehand in r²SCAN+rVV10 in VASP. The learned potential PET-MAD ranked its faces and endings, and with D3 chose the arrangement, and but for magnetic metals and some other magnets set the film's thinning and inner displacements and each slab's far face, which DFT holds as they are. On earlier builds of our DFT code (PAW, 480 eV, dipole correction), r²SCAN+rVV10 first relaxed up to 6 Å on each side of the interface, and the same atoms of each slab alone, for up to three pairs of endings. The reported pair is the one that then had the highest work of separation less the cost of its two cuts, which is the potential's less what the bare slabs gain in DFT. The (001) of NbAs is cut with its metal outermost. Wherever its bare slab's outer plane isn't yet wholly of As, the method starts that slab again with its outer bilayer slid and turned over, so that each Nb lies over an atom of As in the next bilayer, and each As over one of Nb. The film is then joined to the substrate again. PET-MAD, with D3, tries 48 placings of the two relaxed slabs as rigid bodies, and r²SCAN+rVV10 relaxes the best. That cell ends 0.86 J/m² below the first, so it's reported, and its positions from the learned potential are that placing's. In the reported joined cell, NbAs's outer plane is wholly of As. The other bare slab is the search's own, and may not be its lowest.", "check_against_measurements": {"summary": "The works were compared with published values for 30 pairs. The 6 pairs of solid elements, whose values rest on estimated surface energies, were 0.27 J/m² off (root mean square), but the 24 of a metal on a carbide, nitride or boride, mostly measured as liquid drops and then raised by 28% (the median by which the solid metals' calculated surface energies exceed their liquids' measured surface tensions), were 1.3 J/m² too high on average, and their differences hardly beat predicting none (1.15 against 1.26 J/m²). The work functions of 41 faces, nearly all of elements, were 0.31 eV off, and 0.11 eV too low on average. Works between other compounds, and the distance, are unchecked. About a fifth of the library was added after this comparison: most of its magnets, ordered alloys and semimetals, every crystal of over 24 atoms, and those with Pr, Nd or a noble gas.", "properties": {"work of separation": {"bar": "missed, with an error in a change of 1.18 J/m², against a bar of 0.45 and 1.44 for predicting no change", "least_change_taken_as_resolved": "1.45 J/m²"}, "contact potential": {"bar": "missed, with an error in a change of 0.41 eV, against a bar of 0.30 and 0.82 for predicting no change", "least_change_taken_as_resolved": "0.45 eV"}}}, "warnings": ["Nothing tests how far the two crystals would react in time, or whether this interface could be grown. Other faces, endings or oxygen contents can give very different values."], "caution": "Some of these results are doubtful; see the notes after them.", "substrate": {"formula": "Ni", "space_group": "Fm-3m", "lattice_lengths_A": [3.469, 3.469, 3.469], "face": "(100)", "cells_in_the_ending": 1, "outer_planes_before_relaxing": "Ni, Ni at 1.7 Å", "bare_work_function_eV": 5.06}, "film": {"formula": "NbAs", "space_group": "I4_1md", "lattice_lengths_A": [3.454, 3.454, 11.718], "face": "(001)", "cells_in_the_ending": 1, "outer_planes_before_relaxing": "Nb, As at 1.0 Å, Nb at 2.9 Å", "on_the_relaxed_bare_face": "each element's outermost atom lies at a depth of 0.0 Å for As and 1.0 Å for Nb", "note": "The lattice lengths are the unstrained crystal's, and the bare levels the strained film's.", "bare_work_function_eV": 4.48}, "fit": "1 cell of NbAs(001) on 2 of Ni(100), with [100] along [001], in 12.0 Å² and 22 atoms; the film is strained by +0.4% and +0.4% in the plane and −0.3% along its normal", "values": {"work_of_separation_J_per_m2": 3.87, "shortest_distance_across_A": 2.33, "contact_potential_eV": -0.58}, "standard_errors": {}, "definitions": {"work_of_separation_J_per_m2": "The energy to part the interface into two relaxed slabs, with the film still strained.", "shortest_distance_across_A": "The shortest distance between an atom of the substrate and one of the film.", "contact_potential_eV": "The film's work function less the substrate's, on the bare faces that join."}, "search": ["the learned potential PET-MAD, with D3's dispersion, relaxed 32 placings, and has a work of separation of 5.64 J/m² for the first joined cell, against its own bare slabs", "NbAs ends, before relaxing and in one cell of its face, in Nb, As at 1.0 Å, Nb at 2.9 Å", "in the search, ferromagnetic Ni kept its bulk's structure throughout"], "other_endings": [], "bonding": "shortest distance across 2.33 Å (As–Ni, the film's atom first); contacts within 1.17 times their covalent radii and 0.7 Å of both atoms' shortest: As–Ni 33.2 per nm² at 2.33–2.34 Å, Nb–Ni 33.2 per nm² at 3.01–3.02 Å", "structure": {"cell_A": [[2.453, 2.453, 0.0], [-2.453, 2.453, 0.0], [0.0, 0.0, 34.56]], "symbols": "Ni Ni Ni Ni Ni Ni Ni Ni Ni Ni Ni Ni Ni Ni As Nb As Nb As Nb As Nb", "substrate_atoms": 14, "positions_from_the_learned_potential_A": [[0.0, 0.0, 6.56], [-1.23, 3.68, 8.29], [0.0, 0.0, 10.02], [-1.23, 3.68, 11.76], [-0.0, 0.0, 13.5], [1.23, 1.23, 15.25], [-2.45, 2.45, 16.92], [0.0, 2.45, 6.56], [1.23, 3.68, 8.29], [0.0, 2.45, 10.02], [-1.23, 1.23, 11.76], [-0.0, 2.45, 13.5], [-1.23, 1.23, 15.25], [0.0, 2.45, 16.92], [1.22, 3.68, 28.0], [1.22, 1.23, 27.09], [-0.0, 4.9, 25.09], [-0.0, 2.45, 24.12], [-1.23, 3.68, 22.19], [1.23, 3.68, 21.24], [1.23, 3.68, 18.45], [-1.23, 3.68, 19.44]], "relaxed_positions_A": [[0.0, 0.0, 6.56], [-1.23, 3.68, 8.29], [0.0, 0.0, 10.02], [-1.23, 3.68, 11.76], [0.0, -0.0, 13.49], [1.23, 1.23, 15.21], [-2.45, 2.45, 16.97], [0.0, 2.45, 6.56], [1.23, 3.68, 8.29], [0.0, 2.45, 10.02], [-1.23, 1.23, 11.76], [0.0, 2.45, 13.49], [-1.23, 1.23, 15.19], [0.0, 2.45, 16.96], [1.22, 3.68, 28.0], [1.22, 1.23, 27.08], [0.0, 4.91, 25.09], [-0.0, 2.45, 24.12], [-1.23, 3.68, 22.18], [1.23, 3.68, 21.26], [1.23, 3.68, 18.52], [-1.23, 3.68, 19.43]], "largest_force_eV_per_A": 0.037}, "notes_on_the_results": {"warnings": ["The joined cell has rearranged, moving an atom of Nb in NbAs by 2.1 Å, and another search could end elsewhere.", "Alone, the slab of NbAs has rearranged, moving an atom of Nb by 2.1 Å, much as in the joined cell. Its bare levels are that slab's, and the work is measured against it.", "The new slab is one more start, and not a search of the face's reconstructions, and the second joined cell is one more placing. A lower joined cell would have a higher work, and could have another line-up and dipole. The comparison with measurements had each search's own bare slabs and joined cell, so it doesn't test a work that is found this way."]}, "run_times": ["structure search with the learned potential PET-MAD and D3 (22 atoms): 75 s on 16 vCPUs (AMD EPYC).", "r²SCAN+rVV10 relaxation of a slab in our DFT code, 3 runs (8 to 22 atoms): 34 to 131 s each on 16 vCPUs (AMD EPYC).", "r²SCAN+rVV10 single point of a slab in our DFT code, 3 runs (8 to 22 atoms): 8 to 159 s each on 16 vCPUs (AMD EPYC).", "r²SCAN+rVV10 single point of a slab, with spin, in our DFT code, 3 runs (14 to 22 atoms): 37 to 252 s each on 8 vCPUs (AMD EPYC, Intel Xeon).", "r²SCAN+rVV10 single point of a slab in our DFT code, 2 runs (8 atoms): 10 to 27 s each on 8 vCPUs (AMD EPYC, Intel Xeon).", "r²SCAN+rVV10 relaxation of a slab in our DFT code, 2 runs (8 to 22 atoms): 24 to 151 s each on 8 vCPUs (AMD EPYC).", "search of a film's placings with the learned potential PET-MAD and D3 (22 atoms): 28 s on 16 vCPUs (Intel Xeon)."]}